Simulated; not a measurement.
{"formula": "Ag5In2F12", "space_group": "C2/m", "property": "orbital make-up of the electronic states", "method": {"name": "r²SCAN, with Löwdin's projections of the states", "program": "our DFT code", "known_error": "In our tests on 61 crystals, our DFT code and VASP agreed within 0.05 eV on a centre and 1 point on a share nine times in ten, but another choice of orbitals often changes a share by 10 to 60% of itself, and typically moves a centre by 0.1 eV, or by 0.3 for an early metal's d and 0.7 for a metal's p."}, "notes": ["Our DFT code projects the states on free atoms' orbitals, made orthogonal by Löwdin's method, and our own script averages over energy, so counts and shares are approximate.", "A shell's centre is the mean energy of the middle 80% of its filled states, over all its element's atoms, and its marks are the means around their 10% and 90% points. Its count includes its share of the bonds, so a formally empty shell has one too.", "What a shell has below the lowest energy that is counted, as in the 2s bands of N, O and F, is left out, so its count can be short.", "Energies are from the valence-band top, and states are counted down to −12 eV, or −17 for In 5s. A shell may have gaps between its marks, so its centre is a mean and needn't be a level. Weight in a distant band can pull a mark far out, and the centre too.", "The shares of the highest filled and the lowest empty state are means over any states that are degenerate with them. Those within 0.3 eV can differ, since a flatter band nearby can outweigh that state.", "The rest of the states lies in shells that aren't named, such as most elements' outer s, or in no orbital, as between the atoms. Most metals' empty p shells aren't projected on, so their neighbours' counts and shares take in part of that weight.", "These states are calculated without spin–orbit coupling, which would split In 5p.", "The remaining notes are on the crystal's structure and ground state.", "r²SCAN can choose the wrong magnetic order, or give one to a crystal that really has none."], "caution": "The crystal's structure or ground state is in some doubt; see the notes after the results.", "values": {"filled_shells": {"Ag 4d": {"electrons_per_atom": 9.8, "centre_eV": -1.46, "lower_mark_eV": -4.0, "upper_mark_eV": -0.4}, "In 5s": {"electrons_per_atom": 0.4, "centre_eV": -6.39, "lower_mark_eV": -6.9, "upper_mark_eV": -4.7}, "In 5p": {"electrons_per_atom": 0.5, "centre_eV": -4.83, "lower_mark_eV": -5.7, "upper_mark_eV": -2.7}, "F 2p": {"electrons_per_atom": 5.6, "centre_eV": -3.79, "lower_mark_eV": -5.5, "upper_mark_eV": -2.0}}, "shares_within_0.3_eV_of_the_valence_band_top_percent": {"Ag 4d": 78, "F 2p": 21, "the rest": 1}, "shares_within_0.3_eV_of_the_conduction_band_bottom_percent": {"Ag 4d": 59, "F 2p": 38, "the rest": 2}, "shares_of_the_highest_filled_state_percent": {"Ag 4d": 76, "F 2p": 23, "the rest": 1}, "shares_of_the_lowest_empty_state_percent": {"Ag 4d": 59, "F 2p": 38, "In 5p": 1, "the rest": 2}, "other_spins_edge_below_the_valence_band_top_eV": 0.02, "other_spins_edge_above_the_conduction_band_bottom_eV": 1.14, "top_and_bottom_have_opposite_spins": false}, "structure": {"cell": {"a": 12.411, "b": 7.518, "c": 6.513, "beta": 119.65}, "sites": [["Ag", "2a", 0, 0, 0], ["Ag", "4i", 0.2681, 0, 0.5256], ["Ag", "4i", 0.3004, 0, 0.973], ["In", "4h", 0, 0.25, 0.5], ["F", "4i", 0.0927, 0, 0.6935], ["F", "4i", 0.494, 0, 0.6878], ["F", "8j", 0.0798, 0.1879, 0.2745], ["F", "8j", 0.1885, 0.3039, 0.726]], "relaxed_in": "r²SCAN", "starting_structure": "a calculated one from the Alexandria database"}, "ground_state": {"method": "r²SCAN", "program": "our DFT code", "energy_above_hull_meV_per_atom": 57, "magnetic_order": "ferromagnetic", "kind_of_order_is_decided_in_this_method": false}, "notes_on_the_results": {"notes": ["The remaining notes are on the crystal's structure and ground state.", "The magnetic order is undecided, since the lowest states are too close to rank with confidence.", "Without a U, the gap in r²SCAN of a compound with moments on an open d shell can be several times too narrow."]}, "run_times": {"this_property": ["Our DFT code, r²SCAN single point with density of states (19 atoms, 5×5×5 k-mesh, 810-point k-mesh for the density of states, spin-polarised): 76 s on 16 vCPUs (AMD EPYC)."]}}